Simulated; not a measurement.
{"formula": "AgBi3O6", "space_group": "P2/m", "property": "spin–orbit splittings at the band edges", "method": {"name": "r²SCAN with spin–orbit coupling", "program": "dft", "known_error": "In our tests on 11 semiconductors with no atom heavier than tellurium, r²SCAN's split-off energies were typically 5% under the measured ones (in Carrier and Wei, arXiv:cond-mat/0403409), while its gaps are usually too narrow, and its spin splittings have had only one test against measurement (Sakano et al., arXiv:1205.3005)."}, "notes": ["The bands, and so the gap, were made self-consistent with spin–orbit coupling, with no atom moved.", "The crystal has an inversion, which with time reversal keeps every level twofold, so no band's spins are split.", "Coordinates of k are in the reciprocal axes of the conventional cell.", "The remaining notes are on the crystal's structure and ground state.", "r²SCAN puts Cu's and Ag's filled d levels too high, so such a compound's gap is typically 0.8 to 1.5 eV too narrow, and can close."], "values": {"r²SCAN_gap_without_the_coupling_eV": 0.79, "r²SCAN_gap_with_the_coupling_eV": 0.79, "valence_top_at": "near k = (0.49, 0.04, −0.35)", "conduction_bottom_at": "zone-boundary point k = (0.5, 0.5, 0)", "valence_spin_splitting_meV": 0, "valence_spin_splitting_coefficient_α_eV_Å": 0, "conduction_spin_splitting_meV": 0, "conduction_spin_splitting_coefficient_α_eV_Å": 0}, "structure": {"cell": {"a": 3.955, "b": 5.677, "c": 6.953, "beta": 101.26}, "sites": [["Ag", "1a", 0, 0, 0], ["Bi", "1c", 0, 0, 0.5], ["Bi", "2n", 0.3827, 0.5, 0.2371], ["O", "2l", 0.5, 0.2672, 0.5], ["O", "4o", 0.0799, 0.243, 0.8051]], "relaxed_in": "r²SCAN", "starting_structure": "a calculated one, made by putting other elements into a structure from the Materials Project or the Crystallography Open Database and relaxing it with the learned potential PET-OMat"}, "ground_state": {"method": "r²SCAN", "program": "dft", "energy_above_hull_meV_per_atom": 49, "magnetic_order": "none"}, "notes_on_the_results": {"notes": ["Without the coupling, neither edge is a threefold level that lies clear of the other bands, so no split-off energy is given.", "The remaining notes are on the crystal's structure and ground state.", "The crystal's relaxation began in space group P-1 with 10 atoms in the primitive cell, and ended within 0.03 Å of the higher symmetry of space group P2/m.", "Another structure of this formula, one from Alexandria in space group P2_1/c, lies 11 meV per atom below the crystal."]}, "run_times": {"this_property": ["r²SCAN+SOC single point with band energies (10 atoms, 108 k-points, with a search for the band edges over many further k-points): 14 s on 16 vCPUs (AMD EPYC)."]}}